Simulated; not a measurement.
{"formula": "Y6InGa2", "space_group": "Immm", "property": "Bader charges", "method": {"name": "r²SCAN, with Bader's analysis of the density", "program": "our DFT code", "known_error": "In our tests on over 100 crystals, our DFT code's and VASP's mean charges of an element differed by 0.01 e in the median, and by about 0.3 e at most, in perchlorates, where our DFT code's match a calculation with all the electrons."}, "notes": ["Sites are numbered by element in the order of the structure's list, and are given only where an element's atoms differ by 0.05 e or more.", "A Bader charge is not an oxidation state: in a salt it's usually smaller, and in an alloy it also counts how the atoms share the space.", "Our own script averages the atoms' charges, and gives any maximum of the density on a bond between two like atoms of a non-metal or metalloid to those atoms.", "Electrons between the atoms, as in an electride, count as an atom's unless the density has a maximum there."], "values": {"mean_charges_e": {"Y": 1.13, "In": -2.49, "Ga": -2.14}, "charges_of_unlike_sites_e": {"Y1": 0.81, "Y2": 1.25, "Y3": 1.32, "In1": -2.31, "In2": -2.68}, "mean_basin_volumes_Å3": {"Y": 22.8, "In": 47.7, "Ga": 32.7}}, "structure": {"cell": {"a": 9.678, "b": 9.722, "c": 10.621}, "sites": [["Y", "8l", 0, 0.1999, 0.239], ["Y", "8m", 0.3008, 0, 0.3205], ["Y", "8n", 0.278, 0.1816, 0], ["In", "2a", 0, 0, 0], ["In", "2c", 0.5, 0.5, 0], ["Ga", "4g", 0, 0.351, 0], ["Ga", "4j", 0.5, 0, 0.1193]], "relaxed_in": "r²SCAN", "starting_structure": "a calculated one from the Alexandria database"}, "ground_state": {"method": "r²SCAN", "program": "our DFT code", "energy_above_hull_meV_per_atom": 3, "magnetic_order": "none"}, "run_times": {"this_property": ["Our DFT code, r²SCAN single point with Bader charges (18 atoms, 192 k-points): 24 s on 16 vCPUs (AMD EPYC)."]}}